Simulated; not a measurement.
{"formula": "PdS", "space_group": "P4_2/m", "property": "Seebeck coefficient against doping and temperature", "of": {"carriers": "electrons"}, "method": {"name": "Boltzmann equation at a constant relaxation time, on r²SCAN's bands with spin–orbit coupling", "program": "The DFT code and BoltzTraP2 26.3.1", "known_error": "In our tests on 18 doped crystals with gaps under 1 eV in r²SCAN, it missed 76 measured coefficients by 24 μV/K in the median, and nine in ten by under 100."}, "notes": ["BoltzTraP2 interpolated the bands from 134 k-points that symmetry leaves distinct, and misses further points near the edges by about 2 meV.", "The undoped values hang on the gap, and the coefficient above all on the assumption that electrons and holes have the same relaxation time.", "Each mass is that of one parabolic band with as many electrons and the same conductivity or Seebeck coefficient. Those are of the electrons alone, and count the undoped crystal's own among them.", "The values without an axis are for grains of all orientations side by side.", "While one sign of carrier conducts, the coefficient depends on how the relaxation time changes with energy, and not on its length. The second set of values has scattering in proportion to the density of states, which in doped crystals missed measurements by more, nearly always falling short, and sometimes had the wrong sign.", "Doping only moves the Fermi level in the static crystal's bands, which is crude at 10²¹ per cm³. Phonon drag and polarons are left out, and whether the crystal can be so doped or so heated isn't calculated."], "caution": "Some of these results are doubtful; see the notes after them.", "structure": {"cell": {"a": 6.474, "c": 6.636}, "sites": [["Pd", "2c", 0, 0.5, 0], ["Pd", "2e", 0, 0, 0.25], ["Pd", "4j", 0.4681, 0.2573, 0], ["S", "8k", 0.193, 0.3079, 0.2287]], "relaxed_in": "r²SCAN", "starting_structure": "a measured one from the Crystallography Open Database"}, "values": {"net_doping_per_cm3": [1e+18, 1e+19, 1e+20, 1e+21], "seebeck_coefficient_microvolt_per_K": {"300 K": [-208, -191, -62, null], "600 K": [-107, -125, -112, null], "900 K": [-103, -107, -123, null]}, "seebeck_coefficient_with_scattering_by_density_of_states_microvolt_per_K": {"300 K": [-270, -149, -34, null], "600 K": [-160, -149, -69, null], "900 K": [-120, -117, -86, null]}, "seebeck_coefficient_by_axis_microvolt_per_K": {"a": {"300 K": [-216, -196, -65, null], "600 K": [-118, -136, -117, null], "900 K": [-113, -117, -130, null]}, "c": {"300 K": [-194, -183, -55, null], "600 K": [-86, -106, -101, null], "900 K": [-81, -86, -108, null]}}, "conductivity_over_relaxation_time_1e18_per_ohm_m_s": {"300 K": [0.14, 0.63, 5.5, null], "600 K": [1.6, 1.8, 5.4, null], "900 K": [4.4, 4.5, 6.6, null]}, "conductivity_over_relaxation_time_by_axis_1e18_per_ohm_m_s": {"a": {"300 K": [0.13, 0.6, 5.6, null], "600 K": [1.5, 1.7, 5.6, null], "900 K": [4.4, 4.6, 6.9, null]}, "c": {"300 K": [0.16, 0.7, 5.4, null], "600 K": [1.6, 1.8, 5.2, null], "900 K": [4.2, 4.3, 6.1, null]}}, "undoped_seebeck_coefficient_microvolt_per_K": {"300 K": -143, "600 K": -104, "900 K": -102}, "undoped_seebeck_coefficient_with_scattering_by_density_of_states_microvolt_per_K": {"300 K": -294, "600 K": -162, "900 K": -120}, "undoped_seebeck_coefficient_by_axis_microvolt_per_K": {"a": {"300 K": -154, "600 K": -116, "900 K": -113}, "c": {"300 K": -126, "600 K": -83, "900 K": -81}}, "undoped_conductivity_over_relaxation_time_1e18_per_ohm_m_s": {"300 K": 0.11, "600 K": 1.5, "900 K": 4.4}, "undoped_conductivity_over_relaxation_time_by_axis_1e18_per_ohm_m_s": {"a": {"300 K": 0.1, "600 K": 1.5, "900 K": 4.4}, "c": {"300 K": 0.13, "600 K": 1.6, "900 K": 4.2}}, "undoped_carriers_of_each_sign_per_cm3": {"300 K": 1.4e+18, "600 K": 2.3e+19, "900 K": 7.4e+19}, "fermi_level_above_the_conduction_band_bottom_eV": {"300 K": [-0.03, 0.02, 0.17, null], "600 K": [0.02, 0.03, 0.15, null], "900 K": [0.09, 0.09, 0.16, null]}, "conductivity_mass_in_electron_masses": {"300 K": [0.45, 0.45, 0.51, null], "600 K": [0.49, 0.49, 0.53, null], "900 K": [0.55, 0.55, 0.57, null]}, "seebeck_mass_in_electron_masses": {"300 K": [0.43, 0.43, 0.45, null], "600 K": [0.45, 0.45, 0.47, null], "900 K": [0.49, 0.49, 0.5, null]}, "highest_power_factor_over_relaxation_time_1e10_W_per_m_K2_s": {"300 K": 2.6, "600 K": 8.3, "900 K": 22}, "doping_at_that_power_factor_per_cm3": {"300 K": 3e+19, "600 K": 7e+20, "900 K": 9e+20}, "seebeck_coefficient_at_that_power_factor_microvolt_per_K": {"300 K": -131, "600 K": -55, "900 K": -84}, "with_a_coefficient_of_at_least_100_microvolt_per_K": {"highest_power_factor_over_relaxation_time_1e10_W_per_m_K2_s": {"600 K": 6.8, "900 K": 14}, "doping_at_that_power_factor_per_cm3": {"600 K": 1e+20, "900 K": 3e+20}, "seebeck_coefficient_at_that_power_factor_microvolt_per_K": {"600 K": -107, "900 K": -101}}, "gap_of_these_bands_eV": 0.17}, "ground_state": {"method": "r²SCAN", "program": "dft", "energy_above_hull_meV_per_atom": 0, "magnetic_order": "none"}, "notes_on_the_results": {"notes": ["The undoped crystal's own electrons and holes change the coefficient by 10 μV/K or more up to 10¹⁸ per cm³ at 300 K, up to 10¹⁹ at 600 K and up to 10²⁰ at 900 K, and the second set's often at heavier doping and lower temperature too. Those values hang on the gap, and on giving electrons and holes the same relaxation time. r²SCAN usually makes a gap too narrow. HSE06 gives these bands a gap of 0.87 eV.", "The bands have a gap of 0.17 eV, against a gap of 0.17 eV without spin–orbit coupling.", "Within 0.3 eV of their bottom, the conduction bands have minima at Γ (one valley).", "A null Seebeck coefficient at one doping is where the Fermi level would lie over 0.5 eV beyond the gap, which wasn't calculated.", "The highest power factor is sought among the dopings of 10¹⁷ to 10²¹ per cm³ that give the coefficient the carriers' own sign, and leave the Fermi level within 0.5 eV of the gap. At 600 and 900 K it is still rising at one of those limits. At 600 and 900 K its coefficient is under 100 μV/K in size, so the carriers' own conduction of heat would leave a poor thermoelectric.", "The remaining notes are on the crystal's structure and ground state.", "In r²SCAN, a gap as narrow as this crystal's is often half the real one, or less."]}, "run_times": {"this_property": ["r²SCAN+SOC single point with band energies, 3 runs (16 atoms, 96 k-points): from 20 s (bands at 26 k-points) to 42 s (bands at 91 k-points) on 16 vCPUs (AMD EPYC), summing to 90 s.", "BoltzTraP2, band interpolation and Boltzmann transport (16 atoms, 18 bands, 134 irreducible k-points): 5 s on 4 vCPUs (AMD EPYC).", "BoltzTraP2, band interpolation and search for valleys (16 atoms, 18 bands, 134 irreducible k-points): 3 s on 4 vCPUs (AMD EPYC).", "Together these used 25 vCPU-minutes."]}}